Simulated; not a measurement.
{"film": "amorphous In–Ga oxide (In:Ga = 2:1)", "defect": "one H in an oxygen vacancy", "method": "Plane-wave PAW DFT in VASP 6.6.1, with the potentials In_d, Ga_d_GW, Zn, O and H, at 450 eV, in a periodic amorphous cell of about 72 metal atoms, made self-consistent at the one k-point (¼, ¼, ¼). Each run begins with a rough one in PBEsol, which in a charged cell gives a BRMIX warning, as it starts from neutral atoms. Every run is a single point at a structure that r²SCAN relaxed in our DFT code, in a cell that a learned potential had quenched. A defect's structure is a minimum from a search about one site. It needn't be the lowest there, nor its charge the stable one. The cell has one defect for about 100 O, and a uniform background cancels any charge. Its O are matched to the perfect film's by the least movement, which also names any vacant site, and a distance from the defect is from the nearest of that site and its H. r²SCAN and LAK are meta-GGAs, and HSE06 is a screened hybrid. A shift is a core electron's binding energy, as XPS sees it, less its element's mean in the perfect cell. An initial-state shift has no hole, and is that of the depth of r²SCAN's 1s level, for the metals too. A shift with the hole comes from the cost in total energy of taking an electron from one atom's O 1s, In 3d, Ga 2p or Zn 2p shell and out of the cell, while the valence electrons relax, without spin, and the atoms and the other core electrons are held. That cost less the 1s level's depth is set against its mean over eight O, or two atoms of that metal, drawn at random from the perfect cell, and the difference is added to the initial-state shift. A defect's cell is aligned with the perfect one on the levels of the half of the atoms that lie furthest from the defect. The atoms described are any hydroxyl's O, the nearest metal to any H on metal and, where electrons are trapped, the nearby metal or pair of metals whose spheres gain most s electrons in r²SCAN. Beside an H, those must also match the metals that hold the electrons in our DFT code. If that leaves no O or no metal, the most changed one is added, which is that within 4 Å whose 1s level the defect moves most, up or down. In, Ga and Zn count as bonded to O within 2.65, 2.35 and 2.5 Å, and to H within 2.45, 2.2 and 2.25, and H to O within 1.3.", "film's_making": "The film is modelled by 8 cubic, periodic and stoichiometric cells of 180 atoms, with no surface and no hydrogen of their own. A learned potential cooled each from a melt, at 10 K/ps from 1,900 to 700 K, at no pressure. r²SCAN relaxed the cells to zero pressure, though a cube keeps a shear stress of about 1 GPa, and aged them: it put a vacancy (neutral, and +2) or a proton at each O, or a hydride beside each metal atom, relaxed, undid that and relaxed again, and kept any form that was over 0.04 eV lower with no O–O or metal–metal bond. A wider search can still find lower ones. A sputtered or ALD film isn't made so, and its structure may differ.", "known_errors": "An initial-state shift can have the wrong sign beside a defect: in our first 450 or so defects, r²SCAN's hole added 0.4 to 1.0 eV at a hydroxyl, and took 0.3 to 1.0 eV from a metal with trapped electrons, 0.2 ± 0.1 from a hydride's metal and 0.1 ± 0.2 from an O beside a vacancy. Beside a charged defect that was alone, with no free carriers, the shifts would be roughly 0.2 eV higher for each positive charge and lower for each negative one, which can be 100% of them, and that isn't added. The few drawn atoms leave the zero of the shifts with a hole unsure by about 0.04 eV, or 8% of a shift of 0.5 eV. In five defects' cells, a cutoff of 600 eV or four k-points moved r²SCAN's shifts by at most 0.01 eV, or 2% of their mean size. Between gases, such shifts were within about 5% of those of PySCF with all electrons, though each metal had only two or three gases. No larger cell was tried, and no second code has repeated a film.", "lab_check": "Against hydroxyls' measured O 1s shifts in eight crystalline hydroxides and oxyhydroxides, r²SCAN's were 14% (0.16 eV) off on average, mostly too small, which passes our bar of 25%. LAK's and HSE06's were 12% off. In amorphous InGaZnO₄, ZnGa₂O₄ and ZnAl₂O₄, seven separations of O 1s from a metal's line, less the same in that metal's own oxide, were 92% (0.23 eV) off in r²SCAN, which misses that bar, though the sources themselves scatter by 0.1 to 0.3 eV. The shifts of metal–metal bonds in GaSe and InSe had the right sign and were 33% too small, but are too few for a test. No shift at a vacancy or a hydride was checked.", "series": "XPS shifts: single H atoms in oxygen vacancies in amorphous In–Ga oxide (In:Ga = 2:1)", "cell": {"name": "cell 2, site 110", "atoms_with_no_defect": "In48 Ga24 O108", "side_Å": 13.15, "film's_density_g/cm³": 6.44}, "charge": "−1", "hydrogen_is": "H on metal", "metals_about_the_vacant_site_in_the_perfect_film": "In2Ga", "atoms_within_4_Å_of_the_defect_or_described_below,_by_their_numbers_in_this_cell,_xyz_in_Å": "the vacant site: -0.06 -0.22 -0.33; H 179: 0.00 0.00 0.00; Ga 67: 0.15 1.55 -1.03; In 36: -0.37 -1.04 1.54; In 26: 1.41 -1.46 -1.68; O 126: 0.29 -2.58 -0.38; O 125: -1.39 1.09 -1.98; O 143: 1.66 0.79 -1.90; O 102: 0.08 2.47 0.62; O 86: 0.25 0.88 2.70; Ga 65: -1.20 1.91 1.94; O 153: -2.20 0.32 2.01; O 85: -2.03 -2.21 0.90; O 135: 1.68 -1.98 1.73; O 177: 0.20 -1.05 -3.35; In 43: -1.86 -0.65 -2.95; O 171: 3.02 0.65 0.97; O 131: -2.55 -2.10 -1.69; In 17: -3.41 -0.74 0.07; Ga 59: -1.43 -3.42 -0.52; In 25: 1.98 1.94 2.16; O 114: 3.25 -1.40 -0.71; O 138: -0.12 3.23 -1.93; In 7: 3.66 0.72 -0.97; Ga 56: 1.37 -3.63 0.89; O 160: -2.55 2.92 0.85; O 99: -0.39 -1.69 3.60; Ga 55: -3.47 1.91 -0.53", "about_this_form": ["A wider search in r²SCAN has since found a lower form at this site and charge.", "Its H is bonded as at charge +1, and metals nearby trap the two further electrons. Except in Ga-rich films with no In, such forms nearly always lie over their site's form at +1 in HSE06, even with the Fermi level at the conduction edge."], "atoms": [{"line": "O 1s of atom 126", "is": "the most changed O within 4 Å", "neighbours_(and_how_many_O_each_metal_has)": "Ga at 1.91 Å (6 O), Ga at 1.98 Å (5 O), In at 2.05 Å (5 O), In at 2.55 Å (6 O)", "from_the_defect_Å": 2.38, "in_the_perfect_film": "Ga at 1.90 Å (6 O), Ga at 1.93 Å (5 O), In at 2.06 Å (6 O)", "moved_from_there_Å": 0.49, "initial-state_shift_in_r²SCAN_eV": -0.2, "of_which_the_change_from_the_perfect_film_eV": 0.55, "shift_with_the_hole_eV": {"r²SCAN": -0.11, "LAK": -0.14, "HSE06": -0.13}}, {"line": "Ga 2p of atom 67", "is": "the nearest metal to an H on metal", "neighbours": "O at 1.87, 1.89, 1.90 and 1.93 Å; H at 1.86 Å; nearest metal In at 3.12 Å", "from_the_defect_Å": 1.86, "in_the_perfect_film": "O at 1.81, 1.87, 1.87 and 1.88 Å; nearest metal In at 3.04 Å", "moved_from_there_Å": 0.26, "initial-state_shift_in_r²SCAN_eV": 0.12, "of_which_the_change_from_the_perfect_film_eV": 0.01, "shift_with_the_hole_eV": {"r²SCAN": -0.07, "LAK": -0.08, "HSE06": -0.06}}, {"line": "In 3d of atom 17", "is": "a metal with a share of the trapped electrons", "neighbours": "O at 2.18, 2.22, 2.37, 2.38 and 2.52 Å; nearest metal Ga at 2.72 Å", "from_the_defect_Å": 3.42, "in_the_perfect_film": "O at 2.10, 2.10, 2.19, 2.23, 2.33 and 2.45 Å; nearest metal Ga at 2.93 Å", "moved_from_there_Å": 0.42, "s_electrons_gained_in_r²SCAN": 0.13, "initial-state_shift_in_r²SCAN_eV": 0.34, "of_which_the_change_from_the_perfect_film_eV": 0.04, "shift_with_the_hole_eV": {"r²SCAN": -0.25, "LAK": -0.22, "HSE06": -0.31}}, {"line": "Ga 2p of atom 55", "is": "a metal with a share of the trapped electrons", "neighbours": "O at 1.91, 1.94 and 1.95 Å; nearest metal In at 2.72 Å", "from_the_defect_Å": 3.99, "in_the_perfect_film": "O at 1.81, 1.83, 1.88 and 1.89 Å; nearest metal In at 3.14 Å", "moved_from_there_Å": 0.22, "s_electrons_gained_in_r²SCAN": 0.1, "initial-state_shift_in_r²SCAN_eV": 0.23, "of_which_the_change_from_the_perfect_film_eV": -0.05, "shift_with_the_hole_eV": {"r²SCAN": -0.35, "LAK": -0.38, "HSE06": -0.38}}], "other_atoms_within_4_Å": {"columns": "the atom (and its neighbours), its distance from the defect in Å, its initial-state shift in r²SCAN, and the change in that from the perfect film, in eV", "rows": ["In 36 (6 O and 1 H, was 6 O) 1.89 0.07 0.44", "In 26 (5 O, was 6 O) 2.35 -0.02 0.55", "O 125 (In2Ga) 2.50 -0.27 -0.36", "O 143 (In3Ga) 2.53 0.59 0.51", "O 102 (In2Ga2) 2.55 0.06 -0.34", "O 86 (In3Ga) 2.84 -0.04 -0.16", "Ga 65 (5 O) 2.98 -0.01 -0.27", "O 153 (In2Ga2) 3.00 -0.03 -0.27", "O 85 (In2Ga) 3.06 -0.65 -0.14", "O 135 (In3Ga) 3.12 0.17 0.11", "O 177 (In3) 3.15 0.01 0.04", "In 43 (5 O) 3.21 -0.12 -0.38", "O 171 (In3) 3.24 -0.43 0.02", "O 131 (In2Ga2) 3.41 0.24 0.19", "Ga 59 (6 O) 3.48 -0.09 0.22", "In 25 (6 O) 3.51 -0.21 -0.08", "O 114 (In4) 3.53 -0.44 0.14", "O 138 (In3Ga) 3.76 -0.12 -0.45", "In 7 (5 O) 3.85 0.19 0.25", "Ga 56 (5 O) 3.90 0.01 0.35", "O 160 (In2Ga2) 3.97 0.39 -0.28", "O 99 (In4) 3.99 -0.09 0.10"]}, "initial-state_shifts_in_r²SCAN_of_the_cell's_107_O": {"mean_change_from_the_perfect_film_of_the_15_within_4_Å_eV": -0.02, "greatest_eV": {"here": 0.74, "at_the_same_sites_in_the_perfect_film": 0.73}, "number_over_+0.8_eV": {"here": 0, "at_the_same_sites_in_the_perfect_film": 0}}, "rough_addition_to_the_shifts_beside_the_defect_if_it_were_alone,_with_no_background_or_free_carriers,_as_a_point_charge_in_the_film's_calculated_static_permittivity_eV": -0.18, "mean_seconds_for_one_hole_on_16_vCPUs,_with_the_last_two_starting_from_r²SCAN's_orbitals": {"the start in PBEsol": 219, "r²SCAN": 316, "LAK": 439, "HSE06": 2074}, "run_times": ["r²SCAN ground state, with core levels and field gradients, in VASP, 2 runs (180 atoms): 553 to 943 s each on 16 vCPUs (AMD EPYC, Intel Xeon).", "single points with a core hole in r²SCAN, then LAK, then HSE06, in VASP, 4 runs (180 atoms): 2,785 to 3,416 s each on 16 vCPUs (AMD EPYC, Intel Xeon).", "LAK ground state, with core levels and field gradients, in VASP (180 atoms): 714 s on 16 vCPUs (Intel Xeon).", "HSE06 ground state, with core levels and field gradients, in VASP (180 atoms): 2,728 s on 16 vCPUs (Intel Xeon)."]}